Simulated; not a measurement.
{"formula": "BaYF5", "space_group": "C2/c", "property": "band gap", "method": {"name": "HSE06, without phonons or spin–orbit coupling, but for the values that name the coupling", "program": "dft"}, "notes": ["Coordinates of k are in the reciprocal axes of the conventional cell."], "structure": {"cell": {"a": 10.264, "b": 7.418, "c": 8.624, "beta": 114.79}, "sites": [["Ba", "4e", 0, 0.4591, 0.25], ["Y", "4a", 0, 0, 0], ["F", "4e", 0, 0.0741, 0.25], ["F", "8f", 0.0055, 0.2922, 0.9721], ["F", "8f", 0.2286, 0.0123, 0.6156]], "relaxed_in": "r²SCAN", "starting_structure": "a calculated one from the Materials Project"}, "values": {"band_gap_eV": 8.48, "gap_type": "indirect, but nearly direct", "valence_top_at": "zone-boundary point k = (1, 0, 0)", "conduction_bottom_at": "Γ", "least_direct_gap_eV": 8.5, "least_direct_gap_at": "Γ", "band_gap_with_spin_orbit_eV": 8.47}, "ground_state": {"method": "r²SCAN", "program": "dft", "energy_above_hull_meV_per_atom": 144, "band_gap_eV": 7.19, "magnetic_order": "none"}, "notes_on_the_results": {"notes": ["The gap with spin–orbit coupling is HSE06's, less the 0.01 eV that the coupling takes from the gap in r²SCAN on this structure.", "The remaining notes are on the crystal's structure and ground state.", "Another structure of this formula, one from the Materials Project in space group C2/c too but with its atoms arranged differently, lies 136 meV per atom below the crystal."], "on_the_method": {"known_error": "In our tests on 19 halides to which it gave over 6 eV, HSE06 was 2 eV narrower than the measured gap on average."}}, "run_times": {"this_property": ["HSE06 single point with band energies (14 atoms, 18 k-points, bands at 5 k-points): 18 s on 16 vCPUs (Intel Xeon).", "r²SCAN+SOC single point with band energies (14 atoms, 36 k-points, with a search for the band edges over many further k-points): 17 s on 16 vCPUs (Intel Xeon).", "Together these used 9.3 vCPU-minutes.", "Of these, the runs added for a study of the band edges with spin–orbit coupling (methods run: r²SCAN+SOC) used 4.5 vCPU-minutes.", "A calculation may also rest on runs that weren't added for it."]}}